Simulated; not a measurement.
{"capacitor": "A film of polar (Pca2₁) ZrO₂ (001), 8 cation planes thick, at the polar bulk's lattice, between W(110) electrodes, with 1 O removed for each outermost cation at the top face", "model": "It's a periodic stack at 0 K, which starts as one domain with abrupt, coherent interfaces, though the search may move their outermost anions. One slab of the electrode joins the film's top to the next image's bottom, which shorts the capacitor. The cell's area is 80.0 Å², each plane has 6 of the film's cations, and the electrodes are strained onto it. Unless a change is named, the film starts stoichiometric, with each face ending in half of a plane of O, one for each outermost cation. Polarisation is counted from the cubic fluorite's, with every O kept between its two planes of cations.", "method": "Plane-wave PAW DFT in VASP 6.6.1 at 520 eV, with 2 irreducible k-points, Gaussian smearing of 0.15 eV and no spin. For each face the learned potential PET-MAD proposed structures, from a basin-hopping search of the registry and the outermost atoms' places, at one orientation of the electrode. Where it found several low ones, they were ranked by three DFT steps each, in a film of 6 cation planes whose middle was held as in the bulk. The whole stack's atoms and its third cell vector were then relaxed in r²SCAN+rVV10, with PET-MAD proposing the steps. Every other method is a single point on that structure. A barrier is the distance from the Fermi level to the film's band edge, extrapolated to its outermost cations along the straight line of the electrostatic potential at its middle's atoms, whose slope is the field. In a polar (001) fluorite that line is fitted with a tail from each face, which falls to 31% a plane, so its field is the one that the middle would have without the faces' distortions. r²SCAN+rVV10's edges are those of a crystal that repeats the film's middle, on a Γ-centred mesh and without spin–orbit coupling. Each other method's edges are those, moved by its difference from r²SCAN+rVV10 in the bulk. r²SCAN+rVV10, PBEsol, LDA and RPBE, whose gaps are too small, are each self-consistent in the whole stack, as is TASK, whose gap is wider. The values with HSE06's edges keep r²SCAN+rVV10's potential and Fermi level in the stack. The polarisation is the Berry phase of the crystal that repeats the middle, and the displacement field adds the electrons' response to the film's field, by PBEsol's optical permittivity. A layer's offset is null where it lacks a fifth or more of the bulk's anions. A contact is a pair within 1.2 times the sum of its covalent radii, and isn't a bond where anions lie between two metals.", "known_errors": "These ideal interfaces miss our marks against measured ones, which are rough, oxidised and full of defects. Our 52 barriers with HSE06's edges are a mean of 0.6 eV (28%) off, counting three that we couldn't calculate as wholly wrong, and their changes between electrodes 0.47 eV (94%), with 71% of signs right. In GaN the Fermi level always came out too near the valence band, by up to 1.2 eV. In our own tests, HSE06 in the whole stack differed from its edges alone by a mean of 0.15 eV, and by up to 0.7 (25%). An electrode twice as thick moved two stacks' barriers by up to 0.07 eV (3%), and Quantum ESPRESSO matched VASP's PBEsol barriers to a mean of 0.01 eV (under 1%). The barriers' changes on switching also miss our mark. Eight are a mean of 0.7 eV (130%) from measured ones, which is worse than guessing no change. SrRuO₃'s screening length on BaTiO₃ is 2.1 and 3.4 times two measured ones. An electrode twice as thick moved two stacks' changes by 0.05 eV (14 and 10%). The four built-in voltages that we checked against measurements were a mean of 1.3 V (about 190%) off, and two had the wrong sign. These energies have no measured values to be checked against. Faces of nearly the same energy can have very different barriers, and the search can miss a lower one. Between HfO₂, Hf₀.₅Zr₀.₅O₂ and ZrO₂ on one electrode, beyond the usual shift between those films, 30% of the barriers differed by over 0.25 eV (14% of their mean), and the worst by 2.5 eV, which can reverse the change on switching. So such a difference may come from the face that was found, and not from the film or electrode.", "numerical_checks": {"polarised_upwards": "The relaxation took 11 DFT points, and left a largest force of 0.030 eV/Å. With the faces' tails fitted, r²SCAN+rVV10's voltage across the film, as the top's barrier less the bottom's, is -0.90 V, where a plain line gives -0.98. A single point with spin ended with no moment over 0.05 µB. A finer k-mesh moves PBEsol's barriers by up to 0.010 eV (0.3% of its gap), and the voltage across the film from -0.768 to -0.758 V (by 1%).", "polarised_downwards": "The relaxation took 16 DFT points, and left a largest force of 0.042 eV/Å. With the faces' tails fitted, r²SCAN+rVV10's voltage across the film, as the top's barrier less the bottom's, is -0.63 V, where a plain line gives -0.42. A single point with spin ended with moments of up to 0.13 µB, on W, and an energy 0.018 eV a cell lower. A finer k-mesh moves PBEsol's barriers by up to 0.017 eV (0.4% of its gap), and the voltage across the film from -0.584 to -0.579 V (by 1%). Spin moves r²SCAN+rVV10's barriers by up to 0.004 eV (0.1% of its gap), and the voltage across the film from -0.631 to -0.636 V (by 1%)."}, "the_film's_bulk": {"lattice": "stress-free", "atoms_in_its_cell": 12, "that_cell's_r²SCAN+rVV10_edges_A": [5.269, 5.059, 5.081], "angles_deg": [90.0, 90.0, 90.0], "gaps_eV": {"r²SCAN+rVV10": 4.39, "PBEsol": 3.83, "LDA": 3.79, "RPBE": 3.93, "TASK": 5.1, "HSE06": 5.53}, "the_polar_phase's_r²SCAN+rVV10_polarisation_across_the_film_uC_per_cm2": 54.3, "its_PBEsol_optical_permittivity": 5.43}, "the_electrodes": {"crystal": "bcc W", "face": "W(110)", "r²SCAN+rVV10_bulk_a_b_c_A": [3.153, 3.153, 3.153], "principal_strains_to_fit_the_film_percent": [2.6, 0.8], "atomic_planes": 5, "atoms_in_its_first_plane": {"W": 11}}, "on_switching": {"about": "Each polarity has its own lowest interfaces, so these include any change in their bonding or registry, which a real electrode may not follow. The effective screening length is ε₀ times the barrier's change over the displacement field's, and is negative where that bonding outweighs the imperfect screening.", "the_bottom_electrode": {"electron_barrier_with_the_polarisation_pointing_away_less_towards_it_eV": {"r²SCAN+rVV10": -0.53, "PBEsol": -0.47, "LDA": -0.47, "RPBE": -0.49, "TASK": -0.6, "the_methods_agree_in_sign": "yes", "PBEsol_on_a_finer_k-mesh": -0.49, "r²SCAN+rVV10_with_spin": -0.53}, "r²SCAN+rVV10_effective_screening_length_A": -0.047}, "the_top_electrode": {"electron_barrier_with_the_polarisation_pointing_away_less_towards_it_eV": {"r²SCAN+rVV10": 0.8, "PBEsol": 0.66, "LDA": 0.64, "RPBE": 0.7, "TASK": 0.97, "the_methods_agree_in_sign": "yes", "PBEsol_on_a_finer_k-mesh": 0.67, "r²SCAN+rVV10_with_spin": 0.79}, "r²SCAN+rVV10_effective_screening_length_A": 0.07}, "built-in_voltage_as_the_top's_electron_barrier_less_the_bottom's_interpolated_to_no_displacement_field_V": {"r²SCAN+rVV10": -0.79, "PBEsol": -0.7, "LDA": -0.7, "RPBE": -0.72, "TASK": -0.92, "the_methods_agree_in_sign": "yes"}, "mean_of_the_two_electron_barriers_upwards_less_downwards_eV": {"r²SCAN+rVV10": -0.67, "PBEsol": -0.57, "LDA": -0.55, "RPBE": -0.6, "TASK": -0.79, "the_methods_agree_in_sign": "yes"}, "energy_polarised_upwards_less_downwards_J_per_m2": {"r²SCAN+rVV10": 0.43, "PBEsol": 0.37, "LDA": 0.32, "RPBE": 0.47, "the_methods_agree_in_sign": "yes", "PBEsol_on_a_finer_k-mesh": 0.37, "r²SCAN+rVV10_with_spin": 0.43}, "r²SCAN+rVV10_voltage_on_the_top_electrode_that_would_make_both_equally_stable_to_first_order_V": -0.42}, "what_the_change_does": {"about": "These are against the same capacitor with no change. The changed face was searched afresh, so they include any change in its reconstruction or registry, which can outweigh a small change's own effect. The O goes to O₂ at 0 K, with no zero-point energy or correction of the molecule's binding.", "without_the_change": "It stays polar, with 105% of the bulk's polarisation across its middle.", "polarised_upwards": {"outcome": "It stays polar, with 75% of the bulk's polarisation across its middle.", "shift_of_the_top's_electron_barrier_eV": {"r²SCAN+rVV10": -1.44, "PBEsol": -1.25, "LDA": -1.23, "RPBE": -1.3, "TASK": -1.67, "the_methods_agree_in_sign": "yes"}, "energy_of_the_change_eV_for_each_atom_removed": {"r²SCAN+rVV10": 4.82, "PBEsol": 4.5, "LDA": 4.94, "RPBE": 3.99, "the_methods_agree_in_sign": "yes", "PBEsol_on_a_finer_k-mesh": 4.52}}, "polarised_downwards": {"outcome": "It stays polar, with 111% of the bulk's polarisation across its middle.", "shift_of_the_top's_electron_barrier_eV": {"r²SCAN+rVV10": -0.3, "PBEsol": -0.27, "LDA": -0.28, "RPBE": -0.26, "TASK": -0.33, "the_methods_agree_in_sign": "yes"}, "energy_of_the_change_eV_for_each_atom_removed": {"r²SCAN+rVV10": 4.47, "PBEsol": 4.2, "LDA": 4.68, "RPBE": 3.61, "the_methods_agree_in_sign": "yes", "PBEsol_on_a_finer_k-mesh": 4.21, "r²SCAN+rVV10_with_spin": 4.46}}}, "polarised_upwards": {"outcome": "It stays polar, with 75% of the bulk's polarisation across its middle.", "between_the_outermost_cation_planes_A": 17.61, "barriers_at_the_bottom_and_top_eV": {"HSE06's edges on r²SCAN+rVV10's line-up": {"for_electrons": [1.79, 0.9], "for_holes": [3.77, 4.66]}, "r²SCAN+rVV10": {"for_electrons": [1.38, 0.49], "for_holes": [3.04, 3.94]}, "PBEsol": {"for_electrons": [1.16, 0.4], "for_holes": [2.7, 3.46]}, "LDA": {"for_electrons": [1.12, 0.36], "for_holes": [2.7, 3.46]}, "RPBE": {"for_electrons": [1.21, 0.42], "for_holes": [2.75, 3.54]}, "TASK": {"for_electrons": [1.65, 0.59], "for_holes": [3.48, 4.54]}, "PBEsol_on_a_finer_k-mesh": {"for_electrons": [1.16, 0.41], "for_holes": [2.69, 3.45]}}, "upward_field_in_the_film_MV_per_cm": {"r²SCAN+rVV10": -5.1, "PBEsol": -4.4, "LDA": -4.3, "RPBE": -4.5, "TASK": -6.0}, "r²SCAN+rVV10_in_the_middle": {"upward_polarisation_of_its_structure_at_no_field_uC_per_cm2": 40.7, "upward_displacement_field_uC_per_cm2": 38.3, "strain_across_the_film_percent": 0.4}, "r²SCAN+rVV10_cation_planes_from_the_bottom": {"height_A": [0.0, 2.51, 5.07, 7.62, 10.17, 12.72, 15.29, 17.61], "cations'_offset_above_their_layer's_anions_A": [null, 0.21, 0.22, 0.23, 0.23, 0.22, 0.21, null], "that_offset_in_the_bulk_A": [0.29, 0.29, 0.29, 0.29, 0.29, 0.29, 0.29, 0.29], "states_at_the_Fermi_level_per_eV_and_cation": [0.11, 0.0076, 0.00051, 9.9e-05, 0.00059, 0.0077, 0.056, 0.39], "nearest_phase_of_each_pair_of_neighbouring_layers": ["polar upwards", "polar upwards", "polar upwards", "polar upwards", "polar upwards", "polar upwards", "polar upwards, but distorted"], "cations'_mean_Bader_charge_e": [2.43, 2.68, 2.68, 2.68, 2.68, 2.68, 2.66, 1.92]}, "r²SCAN+rVV10_interfaces": {"bottom": {"outermost_cations_to_the_electrode's_first_plane_A": 2.74, "that_plane's_buckling_A": 0.24, "outermost_non-metals'_heights_beyond_those_cations_A": {"O": [1.12, 1.14, 1.17, 1.2, 1.31, 1.33]}, "contacts_from_the_film_to_the_electrode": [{"pair": "O–W", "per_nm2": 17.5, "shortest_and_mean_A": [2.04, 2.17]}, {"pair": "Zr–W", "per_nm2": 28.8, "shortest_and_mean_A": [2.95, 3.42]}], "Bader_charge_of_the_electrode's_nearer_half_e_per_nm2": 2.75, "outermost_non-metals'_mean_Bader_charges_e": {"O": -1.26}, "search": "PET-MAD relaxed 192 structures, and DFT tried 4. In J/m² over the chosen one they had 0.00, 0.00, 0.13, 0.08 in r²SCAN+rVV10, roughly, and 0.00, 0.00, 0.08, 0.11 on PET-MAD."}, "top": {"outermost_cations_to_the_electrode's_first_plane_A": 2.44, "that_plane's_buckling_A": 0.23, "contacts_from_the_film_to_the_electrode": [{"pair": "Zr–W", "per_nm2": 32.5, "shortest_and_mean_A": [2.67, 3.26]}], "the_film_is_reconstructed_here": "Its atoms under the outermost cations lie up to 0.7 Å from the bulk's sites.", "Bader_charge_of_the_electrode's_nearer_half_e_per_nm2": -5.05, "search": "Of 192 structures relaxed on PET-MAD, no other was distinct and low enough to try in DFT."}}, "r²SCAN+rVV10_structure": {"formula": "O90Zr48W55", "cell_A": [[5.269, 0.0, 0.0], [0.0, 15.177, 0.0], [-0.583, -3.7, 31.54]], "only_these_atoms_are_printed": "those from 0.7 Å inside the outermost cations' planes to 3.7 Å outside", "atoms_x_y_z_A": "W 3.28 8.33 -2.88; W 0.49 9.83 -2.85; W 4.47 0.24 -2.79; W 3.74 5.76 -2.78; W 1.39 4.45 -2.74; W 2.14 14.04 -2.73; W 0.82 7.05 -2.70; W 1.55 1.57 -2.70; W 4.12 2.81 -2.68; W 5.17 12.38 -2.65; W 2.92 11.06 -2.64; O 0.68 3.15 -1.33; O 3.30 4.25 -1.31; O 3.60 14.36 -1.20; O 0.64 8.56 -1.17; O 3.21 9.47 -1.14; O 0.87 13.45 -1.12; Zr 2.41 7.76 -0.04; Zr 5.08 5.06 -0.03; Zr 2.58 12.74 -0.01; Zr 2.49 2.59 0.00; Zr 5.05 10.12 0.02; Zr 5.21 15.10 0.05; Zr 5.13 7.62 17.61; Zr 2.25 5.24 17.61; Zr 5.08 12.65 17.61; Zr 2.57 10.15 17.61; Zr 4.92 2.38 17.62; Zr 2.36 0.09 17.63; W 2.14 7.51 19.95; W 0.74 0.61 19.99; W 3.12 1.98 20.00; W 5.13 6.07 20.02; W 4.43 8.96 20.04; W 3.65 14.38 20.04; W 1.25 13.02 20.05; W 4.00 11.68 20.09; W 1.54 10.32 20.11; W 0.33 3.34 20.14; W 2.77 4.71 20.18"}}, "polarised_downwards": {"outcome": "It stays polar, with 111% of the bulk's polarisation across its middle.", "between_the_outermost_cation_planes_A": 17.62, "barriers_at_the_bottom_and_top_eV": {"HSE06's edges on r²SCAN+rVV10's line-up": {"for_electrons": [2.33, 1.7], "for_holes": [3.23, 3.86]}, "r²SCAN+rVV10": {"for_electrons": [1.92, 1.29], "for_holes": [2.5, 3.13]}, "PBEsol": {"for_electrons": [1.64, 1.05], "for_holes": [2.22, 2.8]}, "LDA": {"for_electrons": [1.59, 1.0], "for_holes": [2.22, 2.81]}, "RPBE": {"for_electrons": [1.7, 1.11], "for_holes": [2.25, 2.84]}, "TASK": {"for_electrons": [2.26, 1.57], "for_holes": [2.87, 3.56]}, "PBEsol_on_a_finer_k-mesh": {"for_electrons": [1.65, 1.07], "for_holes": [2.2, 2.78]}, "r²SCAN+rVV10_with_spin": {"for_electrons": [1.92, 1.28], "for_holes": [2.5, 3.14]}}, "upward_field_in_the_film_MV_per_cm": {"r²SCAN+rVV10": -3.6, "PBEsol": -3.3, "LDA": -3.3, "RPBE": -3.4, "TASK": -3.9}, "r²SCAN+rVV10_in_the_middle": {"upward_polarisation_of_its_structure_at_no_field_uC_per_cm2": -60.3, "upward_displacement_field_uC_per_cm2": -62.0, "strain_across_the_film_percent": -0.3}, "r²SCAN+rVV10_cation_planes_from_the_bottom": {"height_A": [0.0, 2.5, 5.02, 7.55, 10.08, 12.62, 15.16, 17.62], "cations'_offset_above_their_layer's_anions_A": [null, -0.33, -0.33, -0.32, -0.32, -0.31, -0.31, null], "that_offset_in_the_bulk_A": [-0.29, -0.29, -0.29, -0.29, -0.29, -0.29, -0.29, -0.29], "states_at_the_Fermi_level_per_eV_and_cation": [0.17, 0.0065, 0.00045, 4.6e-05, 0.00012, 0.0014, 0.015, 0.34], "cations'_mean_Bader_charge_e": [2.28, 2.67, 2.68, 2.68, 2.68, 2.68, 2.67, 2.17]}, "r²SCAN+rVV10_interfaces": {"bottom": {"outermost_cations_to_the_electrode's_first_plane_A": 2.54, "that_plane's_buckling_A": 0.34, "outermost_non-metals'_heights_beyond_those_cations_A": {"O": [0.3, 0.34, 0.41, 0.47, 0.51, 0.91]}, "contacts_from_the_film_to_the_electrode": [{"pair": "O–W", "per_nm2": 8.8, "shortest_and_mean_A": [2.01, 2.08]}, {"pair": "Zr–W", "per_nm2": 28.8, "shortest_and_mean_A": [2.83, 3.24]}], "Bader_charge_of_the_electrode's_nearer_half_e_per_nm2": -0.07, "outermost_non-metals'_mean_Bader_charges_e": {"O": -1.26}, "search": "PET-MAD relaxed 192 structures, and DFT tried 4. In J/m² over the chosen one they had 0.00, 0.00, 0.11, 0.10 in r²SCAN+rVV10, roughly, and 0.00, 0.08, 0.10, 0.11 on PET-MAD."}, "top": {"outermost_cations_to_the_electrode's_first_plane_A": 2.62, "that_plane's_buckling_A": 0.13, "contacts_from_the_film_to_the_electrode": [{"pair": "Zr–W", "per_nm2": 28.8, "shortest_and_mean_A": [2.76, 3.33]}], "Bader_charge_of_the_electrode's_nearer_half_e_per_nm2": -3.72, "search": "Of 192 structures relaxed on PET-MAD, no other was distinct and low enough to try in DFT."}}, "r²SCAN+rVV10_structure": {"formula": "Zr48O90W55", "cell_A": [[5.269, 0.0, 0.0], [0.0, 15.177, 0.0], [-2.692, 2.444, 31.525]], "only_these_atoms_are_printed": "those from 0.7 Å inside the outermost cations' planes to 3.7 Å outside", "atoms_x_y_z_A": "W 5.12 12.00 -2.73; W 2.77 10.64 -2.71; W 1.71 0.97 -2.59; W 3.84 5.12 -2.58; W 0.92 6.49 -2.58; W 4.04 2.34 -2.57; W 1.30 3.72 -2.56; W 2.17 13.35 -2.47; W 4.66 14.81 -2.41; W 0.47 9.34 -2.40; W 3.24 7.82 -2.39; O 3.89 3.72 -0.91; O 1.24 3.81 -0.51; O 2.05 13.32 -0.47; O 4.63 14.49 -0.41; O 0.61 9.32 -0.34; O 3.25 8.06 -0.30; Zr 2.55 5.23 -0.06; Zr 0.02 2.30 -0.02; Zr 5.22 7.41 0.00; Zr 2.67 0.02 0.02; Zr 0.10 12.62 0.03; Zr 2.61 9.98 0.04; O 4.62 3.40 16.96; O 4.71 13.45 17.02; O 2.08 14.25 17.06; Zr 0.31 10.02 17.58; Zr 2.95 12.53 17.59; Zr 2.89 2.46 17.62; Zr 0.29 15.17 17.64; Zr 2.92 7.42 17.64; Zr 0.23 5.08 17.65; W 0.99 7.56 20.19; W 3.94 6.15 20.20; W 2.40 14.48 20.21; W 1.60 4.76 20.21; W 0.00 13.07 20.22; W 1.92 2.03 20.25; W 4.44 3.40 20.26; W 4.79 0.67 20.26; W 3.36 8.96 20.28; W 2.88 11.71 20.28; W 0.53 10.30 20.32"}}, "run_times": ["r²SCAN+rVV10 relaxation of the film's bulk crystal in VASP (12 atoms): 608 s on 32 vCPUs (AMD EPYC).", "r²SCAN+rVV10, PBEsol, LDA, RPBE, TASK band edges of the film's bulk crystal in VASP (12 atoms): 92 s on 32 vCPUs (AMD EPYC).", "HSE06 band edges of the film's bulk crystal in VASP (12 atoms): 2,387 s on 32 vCPUs (AMD EPYC).", "r²SCAN+rVV10 Berry phases and PBEsol optical permittivity of the film's bulk crystal in VASP (12 atoms): 736 s on 32 vCPUs (AMD EPYC).", "r²SCAN+rVV10 relaxation of an electrode's bulk crystal in VASP (2 atoms): 181 s on 16 vCPUs (AMD EPYC).", "r²SCAN+rVV10 relaxation and single points of a molecule in VASP (2 atoms): 313 s on 16 vCPUs (AMD EPYC).", "search for an interface's structure with the learned potential PET-MAD, 4 runs (121 to 127 atoms): 323 to 892 s each on 32 vCPUs (AMD EPYC, Intel Xeon).", "first relaxation of a capacitor with the learned potential PET-MAD, 10 runs (163 to 199 atoms): 16 to 21 s each on 8 vCPUs (AMD EPYC, Intel Xeon).", "r²SCAN+rVV10 relaxation of a capacitor in VASP, with steps from PET-MAD, 13 runs (163 to 199 atoms): 1,893 to 6,213 s each on 32 vCPUs (AMD EPYC, Intel Xeon).", "r²SCAN+rVV10 single point of a capacitor in VASP, with Bader charges by critic2, 3 runs (193 to 199 atoms): 1,085 to 1,422 s each on 32 vCPUs (AMD EPYC).", "PBEsol, LDA, RPBE single points of a capacitor in VASP, 3 runs (193 to 199 atoms): 1,298 to 2,519 s each on 32 vCPUs (AMD EPYC, Intel Xeon).", "PBEsol single point of a capacitor in VASP, 3 runs (193 to 199 atoms): 873 to 1,374 s each on 32 vCPUs (AMD EPYC, Intel Xeon).", "r²SCAN+rVV10 single point of a capacitor with spin in VASP, 3 runs (193 to 199 atoms): 2,866 to 3,736 s each on 32 vCPUs (AMD EPYC, Intel Xeon).", "TASK single point of a capacitor in VASP, 3 runs (193 to 199 atoms): 1,386 to 1,946 s each on 32 vCPUs (AMD EPYC, Intel Xeon).", "r²SCAN+rVV10 band edges and Berry phase of a crystal that repeats the film's middle in VASP, 3 runs (12 atoms): 99 to 127 s each on 32 vCPUs (AMD EPYC)."]}